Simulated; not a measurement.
{"formula": "MgPt2Ag", "space_group": "I4/mmm", "property": "electric field gradients and quadrupole couplings", "method": {"name": "r²SCAN", "program": "dft", "known_error": "These runs use's own PAW data, which differ from the ground state's."}, "notes": ["The gradients are for atoms at rest. Vzz is the tensor's principal value of largest size. A coupling is the size of eQVzz/h, for the isotope's tabulated quadrupole moment Q (Stone, IAEA, INDC(NDS)-0833, 2021).", "Spin–orbit coupling is left out, which can move the gradients at and beside Pt. In our tests it moved some heavy elements' by next to nothing, and Bi's in Bi₂Se₃ by over half.", "We haven't compared a gradient at Pt with measurement, so the known error doesn't cover it."], "caution": "Some of these results are doubtful; see the notes after them.", "structure": {"cell": {"a": 4.012, "c": 7.88}, "sites": [["Mg", "2a", 0, 0, 0], ["Pt", "4d", 0, 0.5, 0.25], ["Ag", "2b", 0, 0, 0.5]], "relaxed_in": "r²SCAN", "starting_structure": "a calculated one from the Alexandria database"}, "values": {"sites": {"Mg": {"Vzz_1e21_V_per_m2": -0.96, "asymmetry": 0.0, "isotope": "25Mg", "quadrupole_coupling_size_MHz": 4.63, "highest_NQR_line_MHz": 1.39}, "Pt": {"Vzz_1e21_V_per_m2": 14.4, "asymmetry": 0.0, "Vzz_axis": "along c"}, "Ag": {"Vzz_1e21_V_per_m2": -7.06, "asymmetry": 0.0}}}, "ground_state": {"method": "r²SCAN", "program": "dft", "energy_above_hull_meV_per_atom": 74, "magnetic_order": "none"}, "notes_on_the_results": {"notes": ["By Löwdin's projections in the DFT code, Pt's d orbitals hold 9.29 electrons, and dxy + dx²−y² − (dxz + dyz)/2 − dz² is −0.12, with z along the axis of Vzz. These counts move charge from anions to cations, so they compare only between sites with like neighbours, and to about 0.03 electron. A positive imbalance makes Vzz more positive, but uneven p orbitals, which aren't counted, often outweigh it.", "The gradient at Pt is what is left of large parts that cancel.", "At Mg and Ag, a coarser mesh of k-points may change the gradient by up to a quarter, or by 0.04 × 10²¹ V/m² where it is small."]}, "run_times": {"this_property": ["r²SCAN single point with electric field gradients (4 atoms, 16,000 k-points): 2.3 min on 4 vCPUs (Intel Xeon).", "r²SCAN single point with electric field gradients on a coarser k-mesh as a check (4 atoms, 6,400 k-points): 31 s on 4 vCPUs (Intel Xeon).", "r²SCAN single point (4 atoms, 3,456 k-points): 36 s on 4 vCPUs (Intel Xeon).", "Together these used 14 vCPU-minutes."]}}